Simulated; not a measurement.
{"material": "amorphous Zn₄₂Sn₂₇Ge₁₈Al₁₃ oxide", "nominal_atomic_percent": {"Al": 5.17, "Ge": 7.16, "O": 60.24, "Sn": 10.74, "Zn": 16.7}, "how_its_cells_were_made": "The learned potential PET-MAD-S 1.6 cooled 6 melts of about 101 atoms (starting temperature 2900 to 3800 K) at 64 to 84 K/ps, with its pressure corrected to DFT's, to 45% of their starting temperature, and then to 300 K in a few ps. VASP, in r²SCAN+rVV10 without spin, then relaxed each glass's atoms and volume at 0 K. Springs kept the hot anions from pairing. So fast a quench leaves more disorder than a real glass has, and the composition may really crystallise or unmix.", "cell": "Number 2 of 6. One cell's values scatter about the glass's.", "atoms_in_the_cell": {"Al": 4, "Ge": 8, "O": 61, "Sn": 11, "Zn": 17}, "structure": {"method": "A learned potential's quench, last relaxed in r²SCAN+rVV10 by our DFT code.", "cubic_cell_side_angstrom": 10.628, "positions_angstrom": {"Al": [[3.1, 5.54, 4.46], [8.67, 0.25, 6.27], [4.56, 3.08, 9.19], [1.67, 8.33, 4.17]], "Ge": [[2.76, 7.46, 9.87], [9.41, 1.38, 8.85], [5.96, 0.68, 6.46], [5.03, 0.2, 0.53], [8.37, 8.19, 4.2], [5.6, 3.44, 3.47], [7.84, 5.35, 5.05], [7.02, 5.39, 9.99]], "O": [[6.76, 8.8, 3.68], [5.29, 1.79, 10.47], [2.84, 1.19, 6.0], [3.48, 6.35, 6.18], [6.98, 6.73, 0.72], [5.72, 6.34, 9.04], [7.66, 8.2, 8.74], [3.14, 1.92, 8.71], [0.9, 9.74, 4.79], [8.47, 5.44, 8.9], [6.72, 2.14, 2.52], [1.98, 6.14, 9.05], [5.26, 10.45, 5.04], [1.41, 8.54, 10.28], [9.64, 7.87, 3.01], [10.18, 2.24, 2.72], [8.46, 7.04, 5.59], [8.36, 1.46, 10.24], [0.42, 4.29, 0.1], [5.53, 2.31, 6.91], [4.07, 4.17, 7.65], [2.4, 4.77, 2.77], [5.04, 10.58, 2.28], [10.0, 6.67, 0.5], [3.66, 6.86, 0.63], [5.3, 4.4, 2.03], [7.17, 10.36, 7.27], [4.79, 10.49, 7.73], [8.98, 9.62, 5.07], [6.87, 5.11, 6.55], [1.93, 2.43, 0.95], [10.36, 7.21, 8.05], [7.38, 1.15, 5.26], [9.98, 4.8, 2.81], [6.25, 3.8, 9.29], [7.81, 4.36, 0.69], [3.43, 4.04, 10.15], [7.57, 6.26, 3.5], [8.57, 0.14, 2.73], [9.44, 4.65, 5.47], [8.78, 2.45, 7.59], [0.68, 4.13, 8.05], [6.05, 9.63, 10.36], [9.6, 10.57, 7.83], [3.82, 8.49, 8.88], [0.27, 10.38, 1.75], [7.21, 3.82, 4.25], [9.38, 9.28, 10.6], [4.52, 2.14, 4.11], [5.73, 7.8, 6.61], [10.18, 1.34, 5.56], [0.43, 1.53, 9.38], [3.32, 10.48, 0.12], [1.92, 1.07, 3.25], [1.58, 6.67, 4.65], [2.11, 4.15, 5.5], [4.41, 6.73, 3.53], [1.53, 9.81, 7.8], [4.66, 4.47, 4.75], [1.66, 8.18, 2.42], [3.35, 9.0, 4.19]], "Sn": [[3.73, 3.03, 5.95], [3.45, 0.37, 4.22], [5.89, 8.88, 8.34], [10.46, 0.43, 3.67], [5.11, 5.92, 7.18], [6.75, 0.27, 3.5], [0.07, 8.38, 1.25], [10.49, 5.73, 9.39], [3.06, 10.51, 8.7], [0.85, 3.69, 2.06], [1.68, 3.09, 9.65]], "Zn": [[3.51, 7.83, 2.25], [3.58, 4.88, 1.2], [8.51, 7.04, 7.52], [0.05, 5.69, 4.39], [5.07, 8.19, 4.83], [7.17, 3.45, 7.58], [10.29, 3.23, 6.48], [1.03, 0.3, 6.38], [8.55, 3.13, 3.06], [1.96, 0.58, 1.34], [8.71, 5.85, 1.73], [7.7, 8.38, 0.02], [10.55, 9.01, 8.76], [9.19, 0.38, 0.92], [6.96, 2.67, 0.46], [2.1, 5.36, 7.2], [5.94, 6.26, 2.38]]}}, "density": {"method": "The volume that VASP's r²SCAN+rVV10 gave after the learned potential's quench.", "known_error": "It was 4% from the measured density (root mean square) in 45 oxide glasses and dense films.", "g_per_cm3": 5.65}, "thermal_conductivity": {"method": "Calculated by the harmonic theory of Allen and Feldman, in r²SCAN+rVV10 without spin, by our plane-wave PAW DFT code. That relaxed the cell's atoms again at its volume, to 0.003 eV/Å, and found its force constants by perturbation theory, at 500 eV and Γ. They were interpolated to 4×4×4 wavevectors, with the long-ranged forces of the Born charges. A mode's diffusivity sums its couplings to the others by the heat flux, and we gave that sum's delta function a Gaussian's standard deviation of 1.1 meV, which is four spacings of the lower half of the modes. The modes have Bose–Einstein statistics, and the structure is frozen at every temperature. Anharmonicity, the long free paths of sound waves, any electrons' heat and a film's interfaces are left out.", "known_error": "It usually reads low, and it failed its check on films. For about 55 bulk oxide glasses at room temperature, it gave a median 0.8 of the measured value, and 0.65 to 1.1 for eight in ten. About a quarter of those were measured as diffusivities, which we multiplied by our own heat capacities. For 19 oxide and nitride films the median was 0.8 too, but that range was 0.5 to 1.6, and it predicted the changes between one laboratory's films no better than assuming none. In–Zn and In–Ga–Zn oxides read 0.45 to 0.75, and no oxide of Hf or Zr could be checked. Other temperatures are nearly unchecked, and the cold values can be much lower still, as Si₃N₄'s was at 100 K.", "cautions": ["Some of these results are doubtful; see the notes after them."], "at_300_k_w_per_m_k": 0.811, "along_x_y_and_z_at_300_k_w_per_m_k": [0.844, 0.78, 0.81], "by_temperature_w_per_m_k": {"100 K": 0.443, "150 K": 0.59, "200 K": 0.691, "250 K": 0.762, "300 K": 0.811, "400 K": 0.872, "500 K": 0.906, "600 K": 0.927}, "notes_on_the_results": {"cautions": ["In this cell, some interpolated modes away from Γ are imaginary, and are left out."]}}, "dielectric_response": {"method": "Perturbation theory in r²SCAN+rVV10 by our DFT code, on a shifted 2×2×2 mesh, with the ions' part from the harmonic modes at Γ. One soft mode can dominate that part in a cell.", "known_error": "These weren't themselves checked against measurements. In 356 oxide cells both constants were a median 2% above those of a method in VASP, whose static constant erred by about 25% against measured oxides. That one was 1.6 to 1.8 times too high for five of nine films with much La or Zr, and only 0.4 to 0.6 of the four highest measured constants, those of Nb₂O₅, SrTa₂O₆, LaLuO₃ and a bismuth borate.", "electronic_dielectric_constant": 3.88, "static_dielectric_constant": 16.5, "mean_born_charges_e": {"Al": 3.05, "Ge": 3.54, "O": -1.99, "Sn": 3.99, "Zn": 2.19}}, "run_times": ["r²SCAN+rVV10 relaxation, perturbation theory with a field and Allen–Feldman sums in our DFT code (101 atoms): 622 s on 16 vCPUs (AMD EPYC)."]}